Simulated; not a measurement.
{"formula": "CrFe2GaN", "space_group": "C2/m", "property": "magnetocrystalline anisotropy and orbital moments", "method": {"name": "r²SCAN with spin–orbit coupling, in the projected form, by second variation, summed by tetrahedra, without the spins' canting", "program": "dft", "known_error": "On 20 ferromagnetic metals in our tests, given their measured structures and orders, it had the measured easy direction for 16 and the anisotropy constant within a factor of two for 10, but another order can reverse its sign. r²SCAN has no unique form for spins that can tilt. On 60 random magnets with small cells, in the DFT code but with smearing, older PAW data and coarser k-meshes, the spin–orbit part in its multicollinear form, which we trust less, differed from the projected form's by a median of 21%, and had the other sign for 6."}, "notes": ["An element's sites are numbered as they come in the structure.", "The remaining notes are on the crystal's structure and ground state.", "r²SCAN can give a metal moments that are too large, or that the real one lacks, and can choose the wrong order."], "values": {"anisotropy_constant_MJ_per_m3": 0.59, "anisotropy_energy_meV_per_magnetic_atom": 0.072, "easy_axis": "[1 0 −0.53]", "hard_axis": "[0.28 0 1]", "direction_is_clear_of_the_k_point_error": true, "orbital_moments_μB": {"spins along [1 0 −0.53]": {"Cr": -0.008, "Fe": 0.054, "Ga": -0.004}, "spins along b": {"Cr": -0.006, "Fe": 0.049, "Ga": 0.002}}}, "structure": {"cell": {"a": 5.575, "b": 5.281, "c": 3.946, "beta": 91.73}, "sites": [["Cr", "2a", 0, 0, 0], ["Fe", "4f", 0.25, 0.25, 0.5], ["Ga", "2b", 0, 0.5, 0], ["N", "2c", 0, 0, 0.5]], "relaxed_in": "r²SCAN", "starting_structure": "a calculated one from the Alexandria database"}, "ground_state": {"method": "r²SCAN", "program": "dft", "energy_above_hull_meV_per_atom": 257, "magnetic_order": "antiferromagnetic"}, "notes_on_the_results": {"notes": ["In the calculated order, spins are parallel out to 2.72 Å, and opposed in all of the Cr–Fe pairs at 2.78 Å and in all of the Fe–Fe pairs at 2.79 Å. The real crystal's pattern can be another.", "Spin–orbit coupling is added to the collinear state by second variation. In r²SCAN the spin moments within atomic spheres are Cr ±2.25, Fe ±2.39 μB. The magnetic atoms are taken to be those of Cr and Fe.", "The easiest direction is [1 0 −0.53]. Spins along b cost 0.072 meV per magnetic atom more, and along [0.28 0 1], the hardest, 0.143. The barrier between the first two is K = 0.59 MJ/m³, to within about 0.02 from the k-points and how they are summed.", "In meV per magnetic atom, the energy along b less that along [1 0 −0.53] is made of +0.153 from spin–orbit coupling in second variation with smearing, +0.004 from removing the smearing and −0.086 from the dipolar fields between the atoms (without a sample's shape). Half the change in each element's spin–orbit energy is Cr +0.027, Fe +0.144, Ga −0.020, N +0.000. That splits what two elements cause together equally between them, and would add up to the first part if second order were exact.", "Orbital moments are means over a site's atoms, projected on orthogonalised (Löwdin) atomic orbitals, in second variation, and positive where parallel to the atom's spin.", "The dipolar part is summed over the spin density of the run without spin–orbit coupling. It leaves out each atom's field on itself, taking an atom to be all the points that lie nearest to it. With touching spheres as the atoms, it would be −0.079 meV per magnetic atom, in place of −0.086.", "In its projected form, r²SCAN sees the spin density only along the direction that is being tested, so a tilt of the spins away from that direction has no exchange field. Symmetry lets the spins cant when they lie along some of these directions. The projected form leaves out the energy of that canting, which can exceed the whole anisotropy, and reverse its sign.", "The finest k-mesh has 2,688 points. The directions' energies are summed on it by tetrahedra, which have no smearing but converge more slowly with the k-mesh. The density, the spin and orbital moments and the elements' shares have a Gaussian smearing of 0.1 eV. The PAW data and the cutoff, of 561 eV, are the defaults of the DFT code.", "The anisotropy is for 0 K, and includes the dipolar energy. We haven't tested the orbital moments against measurements. The anisotropy belongs to the distorted crystal, and can be quite different in space group P4/mmm, with which the relaxation began.", "The remaining notes are on the crystal's structure and ground state.", "The crystal's relaxation began in space group P4/mmm with 5 atoms in the primitive cell, and didn't keep that symmetry."]}, "run_times": {"this_property": ["r²SCAN single point (10 atoms, 336 k-points, spin-polarised): 39 s on 4 vCPUs (Intel Xeon).", "NumPy and SciPy, dipolar sum over the spin density: 5 s on 4 vCPUs (Intel Xeon).", "r²SCAN single point with force-theorem magnetic anisotropy, continued from the converged state (10 atoms, 336 k-points, 2,688-point k-mesh for the non-self-consistent bands, spin-polarised): 8.1 min on 4 vCPUs (Intel Xeon).", "Together these used 35 vCPU-minutes."]}}